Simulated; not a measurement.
{"formula": "K2Be3Mn2F12", "space_group": "P2_13", "property": "relaxed structure and formation energy", "method": {"name": "r²SCAN+U (U = 1.7 eV on Mn)", "program": "dft", "known_error": "On oxides and halides with a U in our tests, it missed measured formation enthalpies by 0.03 eV per atom and volumes by 1% on average. Its competing phases and elements may have used any of our builds. Put on one zero, their energies agreed within 0.13 meV per atom in nine of ten, but about one magnetic run in fifty ended in another state."}, "notes": ["A learned potential took the relaxation's first steps, and DFT finished it. No distortion of lower symmetry was looked for, except any that an order of spins or orbitals brings, so the crystal may be unstable against one.", "The hull is built from a list of measured and predicted phases of these elements, in the same method. Most of those were relaxed by a learned potential and then loosely by DFT, which in a few left the potential's cell as it was.", "The energies of the metals with a U, and of O₂, F₂ and Cl₂, each have a shift that is fitted to measured formation enthalpies.", "In our tests on fluorides of Cr and Co, the method favoured the metal's higher valence by about 0.2 eV per metal atom, which bears on the energy above the hull.", "A label such as K1 counts that element's sites, in the structure's order.", "The formation energy is relative to bcc K, hcp Be, Mn's fitted energy and F₂'s fitted energy.", "Our list of phases has no other structure of this formula, so none was compared.", "In our tests on five chlorides and bromides, the gap in r²SCAN with a U was up to 1.5 eV too narrow. We have tested no fluoride, whose gap may be several eV too narrow.", "r²SCAN+U can choose the wrong magnetic order, or give one to a crystal that really has none."], "caution": "Some of these results are doubtful; see the notes after them.", "structure": {"cell": {"a": 10.121}, "sites": [["K", "4a", 0.0472, 0.0472, 0.0472], ["K", "4a", 0.8059, 0.8059, 0.8059], ["Be", "12b", 0.012, 0.2218, 0.3746], ["Mn", "4a", 0.3289, 0.3289, 0.3289], ["Mn", "4a", 0.5897, 0.5897, 0.5897], ["F", "12b", 0.0075, 0.0836, 0.7316], ["F", "12b", 0.0097, 0.0802, 0.3172], ["F", "12b", 0.0428, 0.8211, 0.2274], ["F", "12b", 0.0821, 0.8474, 0.7601]], "relaxed_in": "r²SCAN+U (U = 1.7 eV on Mn)", "before_relaxation": {"source": "a measured one from the Crystallography Open Database", "space_group": "P2_13", "cell": {"a": 10.075}, "sites": [["K", "4a", 0.048, 0.048, 0.048], ["K", "4a", 0.8118, 0.8118, 0.8118], ["Be", "12b", 0.0163, 0.2188, 0.375], ["Mn", "4a", 0.333, 0.333, 0.333], ["Mn", "4a", 0.5951, 0.5951, 0.5951], ["F", "12b", 0.0017, 0.0705, 0.735], ["F", "12b", 0.0106, 0.0779, 0.3248], ["F", "12b", 0.0494, 0.8129, 0.2243], ["F", "12b", 0.0869, 0.8458, 0.7598]]}}, "values": {"formation_energy_eV_per_atom": -3.277, "energy_above_hull_meV_per_atom": 5, "band_gap_eV": 4.65, "gap_is_direct": false, "least_direct_gap_eV": 4.73, "density_g_per_cm3": 2.84, "volume_Å3_per_atom": 13.64, "magnetic_order": "ferrimagnetic", "kind_of_order_is_decided_in_this_method": false, "net_moment_μB_per_formula_unit": 0.0, "dimensions_of_bonding": 3, "is_polar": false, "nearest_neighbours_Å": {"Be–F": 1.54, "Mn–F": 2.1, "K–F": 2.78}, "neighbours": {"K1": "9 F (3 at 2.78, 3 at 2.93 and 3 at 3.24 Å) [3 more F at 3.56 Å]", "K2": "12 F (9 at 2.86 to 2.98 and 3 at 3.40 Å) and 3 Be at 3.30 Å [3 more F at 3.55 Å]", "Be": "4 F (3 at 1.54 and 1 at 1.55 Å) [BeF₄ tetrahedron, angles 104 to 111°]", "Mn1 and Mn2": "6 F at 2.10 to 2.12 Å [MnF₆ octahedron, angles 82 to 103°]", "F1 and F3": "1 Be at 1.54 Å, 1 Mn at 2.10 to 2.11 Å and 2 K at 2.93 to 3.24 Å", "F2": "1 Be at 1.55 Å, 1 Mn at 2.12 Å and 2 K at 2.78 and 3.40 Å", "F4": "1 Be at 1.54 Å, 1 Mn at 2.12 Å and 1 K at 2.86 Å"}, "shortest_distances_of_other_pairs_Å": {"Be–Mn": 3.27, "K–Mn": 3.79}, "lowest_mixture_of_other_formulas": [{"formula": "KBe3MnF9", "space_group": "P-6c2", "share_of_atoms": 0.59, "formation_energy_eV_per_atom": -3.368, "structure_is_by_analogy": true}, {"formula": "K2BeF4", "space_group": "Pnma", "share_of_atoms": 0.221, "formation_energy_eV_per_atom": -3.334, "structure_is_from": "the Materials Project"}, {"formula": "MnF2", "space_group": "P4_2/mnm", "share_of_atoms": 0.19, "formation_energy_eV_per_atom": -2.953, "structure_is_from": "the Materials Project"}], "energy_above_that_mixture_meV_per_atom": 5}, "measured": ["Measured at 293 K: a = 10.075 Å (Acta Crystallographica C 52, 2951, 1996; COD 2005698). The relaxed volume is 1.4% larger. In the measured cell, the relaxed fractional coordinates put every atom within 0.15 Å of its measured place.", "Measured: volume 13.46 Å³/atom (293 K, diffraction)."], "notes_on_the_results": {"notes": ["The lowest orders that were compared lie within 1 meV per magnetic atom of each other, so in this method the crystal would order only below about 10 K, if at all, unless other pairs of spins couple more strongly.", "Through its 4 F, Be shares corners with 4 Mn. Through its 6 F, each Mn shares corners with 6 Be. That count leaves out K.", "The relaxed crystal is itself among the listed phases, one from the Materials Project, and the Materials Project or the COD lists a sample in its space group.", "The magnetic order is undecided, since the lowest states are too close to rank with confidence. Its opposed Mn moments are equal, as in an antiferromagnet, and it counts as ferrimagnetic only because no symmetry relates their sites.", "Occupations of the d shells' natural orbitals, out of 1 for each spin, with U = 1.7 eV on Mn: Mn1, majority 1.00 × 5 and minority 0.06 × 2, 0.02 × 3; Mn2, majority 1.00 × 5 and minority 0.06 × 2, 0.02 × 3.", "The band gap runs from the top of the valence bands at X in the spin of the positive moments to the bottom of the conduction bands at Γ in the other. The least direct gap within one spin lies at Γ."]}, "run_times": {"relaxation_and_ground_state": ["The learned potential PET-OMat, first guess at the structure, which DFT may not use (76 atoms): 14 s on 4 vCPUs (Intel Xeon).", "r²SCAN+U single point, 27 runs (spin-polarised): from 12 s (76 atoms, 16 k-points, light settings) to 2.1 min (76 atoms, 54 k-points) on 16 vCPUs, summing to 26 min.", "r²SCAN+U relaxation (76 atoms, 3×3×3 k-mesh, spin-polarised, 5 steps): 67 s on 16 vCPUs (Intel Xeon).", "r²SCAN+U single point with band energies, 2 runs (76 atoms, 54 k-points, spin-polarised): 48 s (bands at 13 k-points) and 2.5 min (bands at 19 k-points) on 16 vCPUs.", "Together these used 8.1 vCPU-hours."]}}